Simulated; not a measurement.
{"formula": "SbPS", "space_group": "P1", "property": "one free layer's structure and bands, and the energy to peel it off the crystal", "method": {"name": "r²SCAN+rVV10, with HSE06 for the gap that is marked so", "program": "dft", "known_error": "In our tests its exfoliation energies lay within the wide scatter of measurements for three crystals and 35% under the one measurement for a fourth, the gaps of 11 monolayers were on average a fifth narrower than tunnelling spectra give on a substrate (which itself narrows them), and the ionisation energies of three dichalcogenides were within 0.15 eV of the usual values on a substrate, so that with the narrow gaps their affinities came out 0.4 to 0.6 eV too large, while wide-gap BN's ionisation energy was 1.5 eV too small. Those tests were all without HSE06."}, "notes": ["Here k is in the reciprocal vectors of the layer's cell.", "The layer is polar, so its ionisation energies and affinities are for its lower face and then its upper one, by the heights in its structure.", "The layer's other figures leave out spin–orbit coupling.", "The layer was relaxed with about 14 Å of vacuum between its images, keeping its symmetry, and wasn't tested for distortions or unstable vibrations. Its cell is converged to about 0.3% by its stress, with any steps made between relaxations in fixed cells.", "The space group and the ground state are the bulk crystal's, as are the sizes of the errors in the later notes, though their warnings about the method hold for the layer too.", "The remaining notes are on the crystal's structure and ground state.", "Without spin–orbit coupling, a narrow gap in r²SCAN+rVV10 of a compound of Sb, Te, Hg or Tl can be too wide as well as too narrow.", "With spin–orbit coupling a gap in r²SCAN+rVV10 is usually too narrow, so it needn't be nearer the real one than the gap without."], "caution": "Some of these results are doubtful; see the notes after them.", "structure": {"free_layer": {"layer_group_in_its_standard_setting": "p1", "cell": {"a": 4.584, "b": 6.754, "gamma": 91.72}, "columns": ["element", "x", "y", "height_Å"], "atoms": [["Sb", 0.0058, 0.0019, -0.9], ["Sb", 0.647, 0.8571, 1.351], ["P", 0.5968, 0.3618, 0.634], ["P", 0.2712, 0.1288, 1.218], ["S", 0.7236, 0.2964, -1.351], ["S", 0.3207, 0.6031, 0.284]], "relaxed_in": "r²SCAN+rVV10"}, "bulk_crystal": {"cell": {"a": 4.489, "b": 5.97, "c": 6.782, "alpha": 107.88, "beta": 91.25, "gamma": 112.28}, "sites": [["Sb", "1a", 0, 0, 0], ["Sb", "1a", 0.4163, 0.5598, 0.733], ["P", "1a", 0.0451, 0.5843, 0.0148], ["P", "1a", 0.4381, 0.703, 0.2799], ["S", "1a", 0.1951, 0.7753, 0.542], ["S", "1a", 0.7427, 0.0888, 0.3142]], "relaxed_in": "r²SCAN+rVV10", "starting_structure": "a calculated one from the Alexandria database"}}, "values": {"exfoliation_energy_meV_per_Å2": 19.0, "exfoliation_energy_meV_per_atom": 97, "layer_band_gap_eV": 1.71, "layer_gap_is_direct": false, "layer_least_direct_gap_eV": 1.95, "layer_valence_top_at": "k = (0.5, 0)", "layer_conduction_bottom_at": "a point near k = (0.01, −0.21)", "layer_band_gap_hse06_eV": 2.17, "layer_band_gap_with_spin_orbit_eV": 1.62, "layer_ionisation_energy_eV": [5.47, 5.42], "layer_electron_affinity_eV": [3.76, 3.71], "layer_step_in_vacuum_level_eV": 0.06, "layer_magnetic_order": "none", "layer_thickness_between_outermost_nuclei_Å": 2.7, "layer_strain_when_freed_percent": {"least": -0.5, "greatest": 2.2}, "layer_spacing_in_the_crystal_Å": 5.19, "shortest_contact_between_layers_Å": 3.39}, "ground_state": {"method": "r²SCAN+rVV10", "program": "dft", "energy_above_hull_meV_per_atom": 116, "magnetic_order": "none"}, "notes_on_the_results": {"notes": ["Where the edges lie is less sure than the gap, since other valleys may come close.", "In HSE06, by the DFT code, at the same positions and without spin–orbit coupling or a dipole correction, the layer's gap is 2.17 eV, indirect by 0.28 eV. The crystal's gap in HSE06 is 1.59 eV.", "In the DFT code's r²SCAN+rVV10, with no dipole correction, the layer's gap is 1.62 eV with spin–orbit coupling and 1.71 eV without.", "The shortest contact between the crystal's layers is Sb–P, which may be partly a chemical bond, unlike those in the van der Waals crystals of our tests."]}, "run_times": {"this_property": ["r²SCAN+rVV10 single point, 6 runs (6 atoms): from 11 s (120 k-points) to 12 s (18 k-points, cell with vacuum) on 4 vCPUs (AMD EPYC), summing to 70 s.", "r²SCAN+rVV10 relaxation in a fixed cell, 6 runs (6 atoms, 20 k-points, cell with vacuum): from 7 s to 11 s (both of those: 6 steps) on 16 vCPUs (AMD EPYC), summing to 53 s.", "r²SCAN+rVV10 single point with band energies, 6 runs (6 atoms, 20 k-points, cell with vacuum): from 8 s (bands at 76 k-points) to 13 s (bands at 51 k-points) on 16 vCPUs (AMD EPYC), summing to 61 s.", "HSE06 single point with band energies (6 atoms, 24 k-points, bands at 9 k-points): 28 s on 32 vCPUs (AMD EPYC).", "HSE06 single point with band energies (6 atoms, 120 k-points, bands at 6 k-points): 21 s on 16 vCPUs (AMD EPYC).", "r²SCAN+rVV10+SOC single point with band energies (6 atoms, 18 k-points, bands at 14 k-points, cell with vacuum): 13 s on 16 vCPUs (AMD EPYC).", "Together these used 59 vCPU-minutes."]}}